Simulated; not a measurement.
{"formula": "CuMg14NiO16", "space_group": "Pmmm", "property": "effective masses", "method": {"name": "r²SCAN+U without spin–orbit coupling or phonons, as the bare bands' conductivity masses, averaged over each edge's carriers at 300 K", "program": "The DFT code and BoltzTraP2 26.3.1"}, "notes": ["A carrier's mass is the harmonic mean over directions.", "The distance to the next band is the least at one k-point, among the states within 0.1 eV of the edge.", "The moments are held in their order, which a real crystal may have lost at 300 K. Another order, even of nearly the same energy, can halve or double a heavy mass.", "Values are capped at 50 mₑ. A heavier mass is only rough, and the interpolation's noise can make it far too light.", "The calculated cell is nearly 32 copies of a smaller one. That folds the bands, so the next band can be the same one, brought from another wavevector.", "These masses can depend strongly on the U, and with the same U two codes differed by a quarter in one of our tests. Real carriers in such a crystal may hop as small polarons, which are left out.", "The remaining notes are on the crystal's structure and ground state.", "r²SCAN binds monovalent Cu in oxides too weakly against divalent Cu and the metal, by about 0.1 eV for each Cu atom in our test against measurement. So it makes Cu₂O unstable against CuO and Cu, though the real one is stable.", "r²SCAN+U can choose the wrong magnetic order, or give one to a crystal that really has none."], "caution": "Some of these results are doubtful; see the notes after them.", "values": {"electron_mass_mₑ": 2.9, "electron_masses_by_direction_mₑ": {"along a": 1.0, "along b": 17, "along c": "over 50"}, "electron_density_of_states_mass_mₑ": 4.6, "effective_density_of_conduction_states_at_300_K_per_cm3": 2.5e+20, "distance_to_the_next_conduction_band_of_its_spin_eV": 2.79, "hole_mass_mₑ": 3.1, "hole_masses_by_direction_mₑ": {"along c": 1.5, "along a": 3.6, "along b": 35}, "hole_density_of_states_mass_mₑ": 4.1, "effective_density_of_valence_states_at_300_K_per_cm3": 2e+20, "distance_to_the_next_valence_band_of_its_spin_eV": 0.3}, "structure": {"cell": {"a": 4.192, "b": 8.36, "c": 8.48}, "sites": [["Cu", "1a", 0, 0, 0], ["Mg", "1e", 0, 0.5, 0], ["Mg", "1g", 0, 0.5, 0.5], ["Mg", "2o", 0.5, 0.2477, 0], ["Mg", "2p", 0.5, 0.2486, 0.5], ["Mg", "2s", 0.5, 0, 0.2525], ["Mg", "2t", 0.5, 0.5, 0.2501], ["Mg", "4u", 0, 0.2471, 0.2519], ["Ni", "1c", 0, 0, 0.5], ["O", "1b", 0.5, 0, 0], ["O", "1d", 0.5, 0, 0.5], ["O", "1f", 0.5, 0.5, 0], ["O", "1h", 0.5, 0.5, 0.5], ["O", "2m", 0, 0.2449, 0], ["O", "2n", 0, 0.2536, 0.5], ["O", "2q", 0, 0, 0.2591], ["O", "2r", 0, 0.5, 0.2476], ["O", "4v", 0.5, 0.2494, 0.2494]], "relaxed_in": "r²SCAN+U (U = 2.4 eV on Ni)", "starting_structure": "a calculated one from the Materials Project"}, "ground_state": {"method": "r²SCAN+U", "program": "dft", "energy_above_hull_meV_per_atom": 16, "magnetic_order": "antiferromagnetic"}, "notes_on_the_results": {"notes": ["Electrons: 1.03 mₑ along a, 17.4 along b and 70 along c, with a harmonic mean of 2.87. Their density-of-states mass, with all bands and valleys, is 4.64 mₑ. At the edge's own wavevector, the next band of its spin lies 2.87 eV higher. Among the states within 0.1 eV of the edge, that vertical distance falls to about 2.79 eV.", "The gap of these bands, 0.52 eV, is well under HSE06's, 2.72, but HSE06 can overstate the gaps of such compounds, so either may be the nearer.", "The real crystal may be a metal, without these band edges.", "The remaining notes are on the crystal's structure and ground state.", "The crystal has moments on Cu, which has no U, and in our tests on such compounds the gap in r²SCAN+U was typically a third of HSE06's."], "on_the_method": {"known_error": "We have no test on magnets or on bands as narrow as its holes', whose masses depend strongly on the functional and the U, and whose real carriers often hop as small polarons."}}, "run_times": {"this_property": ["r²SCAN+U single point with band energies, 7 runs (64 atoms, 360 k-points, spin-polarised): from 71 s (bands at 26 k-points) to 9.1 min (bands at 160 k-points) on 16 vCPUs, summing to 31 min.", "BoltzTraP2, band interpolation and Boltzmann transport (64 atoms, 6 bands, 393 irreducible k-points): 4 s on 4 vCPUs (AMD EPYC).", "Together these used 8.2 vCPU-hours."]}}